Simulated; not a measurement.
{"formula": "Pd12In3Ge", "space_group": "P4/mmm", "property": "relaxed structure and formation energy", "method": {"name": "r²SCAN", "program": "dft", "known_error": "On alloys and other crystals with few anions or none in our tests, it missed measured formation enthalpies by 0.05 eV per atom and volumes by 1.5% on average. Its competing phases and elements may have used any of our builds. Put on one zero, their energies agreed within 0.13 meV per atom in nine of ten, but about one magnetic run in fifty ended in another state."}, "notes": ["A learned potential took the relaxation's first steps, and DFT finished it. No distortion of lower symmetry was looked for, except any that an order of spins or orbitals brings, so the crystal may be unstable against one.", "The hull is built from a list of measured and predicted phases of these elements, in the same method. Most of those were relaxed by a learned potential and then loosely by DFT, which in a few left the potential's cell as it was.", "In our tests the cohesive energies of 22 transition metals missed by 0.4 eV per atom on average, and a compound carries its elements' errors in proportion.", "The states at the Fermi level are averaged over about 0.1 eV.", "A label such as Pd1 counts that element's sites, in the structure's order.", "The formation energy is relative to fcc Pd (ferromagnetic in r²SCAN, unlike the real metal; the moments lower that metal by about 10 meV per Pd atom), tetragonal In and diamond Ge.", "Our list of phases has no other structure of this formula, so none was compared."], "structure": {"cell": {"a": 3.98, "c": 15.852}, "sites": [["Pd", "1a", 0, 0, 0], ["Pd", "1b", 0, 0, 0.5], ["Pd", "2g", 0, 0, 0.2558], ["Pd", "4i", 0, 0.5, 0.1273], ["Pd", "4i", 0, 0.5, 0.3827], ["In", "1c", 0.5, 0.5, 0], ["In", "2h", 0.5, 0.5, 0.2535], ["Ge", "1d", 0.5, 0.5, 0.5]], "relaxed_in": "r²SCAN", "before_relaxation": {"source": "a calculated one from the Alexandria database", "space_group": "P4/mmm", "cell": {"a": 4.017, "c": 16.001}, "sites": [["Pd", "1a", 0, 0, 0], ["Pd", "1b", 0, 0, 0.5], ["Pd", "2g", 0, 0, 0.2556], ["Pd", "4i", 0, 0.5, 0.1271], ["Pd", "4i", 0, 0.5, 0.3824], ["In", "1c", 0.5, 0.5, 0], ["In", "2h", 0.5, 0.5, 0.2531], ["Ge", "1d", 0.5, 0.5, 0.5]]}}, "values": {"formation_energy_eV_per_atom": -0.44, "energy_above_hull_meV_per_atom": 47, "cohesive_energy_eV_per_atom": 4.21, "band_gap_eV": 0.0, "states_at_fermi_level_per_eV_per_atom": 0.67, "unenhanced_sommerfeld_coefficient_mJ_per_K2_per_mol_of_atoms": 1.59, "density_g_per_cm3": 11.21, "volume_Å3_per_atom": 15.69, "magnetic_order": "none", "dimensions_of_bonding": 3, "is_polar": false, "nearest_neighbours_Å": {"Pd–Ge": 2.72, "Pd–Pd": 2.72, "Pd–In": 2.81}, "neighbours": {"Pd1, Pd3 and Pd4": "4 In at 2.81 to 2.83 Å and 8 Pd at 2.81 to 2.85 Å [cuboctahedron]", "Pd2": "8 Pd at 2.72 Å and 4 Ge at 2.81 Å [cuboctahedron]", "Pd5": "8 Pd (2 at 2.72, 4 at 2.81 and 2 at 2.83 Å), 2 Ge at 2.72 Å and 2 In at 2.86 Å [cuboctahedron]", "In1 and In2": "12 Pd at 2.81 to 2.86 Å [cuboctahedron]", "Ge": "12 Pd (8 at 2.72 and 4 at 2.81 Å) [cuboctahedron]"}, "shortest_distances_of_other_pairs_Å": {"In–Ge": 3.91, "In–In": 3.98, "Ge–Ge": 3.98}, "lowest_mixture_of_other_formulas": [{"formula": "Pd3In", "space_group": "I4/mmm", "share_of_atoms": 0.75, "formation_energy_eV_per_atom": -0.503, "structure_is_from": "the Materials Project"}, {"formula": "Pd3Ge", "space_group": "Pnma", "share_of_atoms": 0.25, "formation_energy_eV_per_atom": -0.439, "structure_is_by_analogy": true}], "energy_above_that_mixture_meV_per_atom": 47}, "notes_on_the_results": {"notes": ["No lower state came from starting with parallel spins."]}, "run_times": {"relaxation_and_ground_state": ["The learned potential PET-MAD, first guess at the structure, which DFT may not use (16 atoms): 19 s on 4 vCPUs (AMD EPYC).", "r²SCAN single point, 2 runs (16 atoms): 9 s (32 k-points, spin-polarised) and 10 s (243 k-points, light settings) on 4 vCPUs (AMD EPYC).", "r²SCAN single point, 3 runs (16 atoms): from 7 s (243 k-points, spin-polarised, light settings) to 30 s (864 k-points) on 16 vCPUs, summing to 58 s.", "r²SCAN relaxation (16 atoms, 196 k-points, 4 steps): 15 s on 16 vCPUs (Intel Xeon).", "r²SCAN single point with band energies (16 atoms, 196 k-points, bands at 111 k-points): 14 s on 16 vCPUs (AMD EPYC).", "Together these used 26 vCPU-minutes."]}}